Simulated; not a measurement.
{"series": "In on Ga in β-Ga₂O₃", "what_changes": "the dopant's concentration, and with it the shape of its ordered array", "about": "These values are gathered from the members' own records, and the series may have further members that aren't given here. A pair of members is compared in the methods that have both. The methods disagree on it if two put it in opposite orders, each by more than any stated margin, and it's otherwise too close to tell if one is within that margin. Signs are counted likewise. A percentage is null where the mean size is within the margin. Agreement between methods doesn't show that they're right.", "quantities": [{"quantity": "free electrons for each dopant, with holes negative", "methods_and_checks": ["Plane-wave PAW calculations in VASP 6.6.1 (our patched build) of ordered supercells with the undoped lattice, on r²SCAN's structures (with rVV10 in a layered host), with no spin–orbit coupling. Our own script unfolds their bands onto the host's."], "members": [{"member": "1.67% of the Ga sites (6.3×10²⁰ cm⁻³)", "note": "It takes the site Ga 4i, beside 6 O.", "r²SCAN": 0.0, "TASK": 0.0, "LAK": 0.0}, {"member": "2.5% of the Ga sites (9.5×10²⁰ cm⁻³)", "note": "It takes the site Ga 4i, beside 6 O.", "HSE06": 0.0, "r²SCAN": 0.0, "TASK": 0.0, "LAK": 0.0}, {"member": "4.17% of the Ga sites (1.6×10²¹ cm⁻³)", "note": "It takes the site Ga 4i, beside 6 O.", "HSE06": 0.0, "r²SCAN": 0.0, "TASK": 0.0, "LAK": 0.0}, {"member": "8.33% of the Ga sites (3.2×10²¹ cm⁻³)", "note": "It takes the site Ga 4i, beside 6 O.", "HSE06": 0.0, "r²SCAN": 0.0, "TASK": 0.0, "LAK": 0.0}], "agreement": {"margin": 0.15, "all methods": {"on_each_member's_sign": {"agree": 0, "disagree": 0, "too_close_to_tell": 4}, "on_each_pair's_order": {"agree": 0, "disagree": 0, "too_close_to_tell": 6}}, "TASK against r²SCAN": {"on_each_member's_sign": {"agree": 0, "disagree": 0, "too_close_to_tell": 4}, "on_each_pair's_order": {"agree": 0, "disagree": 0, "too_close_to_tell": 6}, "mean_difference": 0.0, "mean_absolute_difference_as_percent_of_the_mean_size": null, "mean_absolute_difference_in_changes_between_members_as_percent_of_their_mean_size": null}, "LAK against r²SCAN": {"on_each_member's_sign": {"agree": 0, "disagree": 0, "too_close_to_tell": 4}, "on_each_pair's_order": {"agree": 0, "disagree": 0, "too_close_to_tell": 6}, "mean_difference": 0.0, "mean_absolute_difference_as_percent_of_the_mean_size": null, "mean_absolute_difference_in_changes_between_members_as_percent_of_their_mean_size": null}, "HSE06 against r²SCAN": {"on_each_member's_sign": {"agree": 0, "disagree": 0, "too_close_to_tell": 3}, "on_each_pair's_order": {"agree": 0, "disagree": 0, "too_close_to_tell": 3}, "mean_difference": 0.0, "mean_absolute_difference_as_percent_of_the_mean_size": null, "mean_absolute_difference_in_changes_between_members_as_percent_of_their_mean_size": null}}}, {"quantity": "the gap between the cell's own filled and empty bands, at the undoped lattice, in eV", "methods_and_checks": ["Plane-wave PAW calculations in VASP 6.6.1 (our patched build) of ordered supercells with the undoped lattice, on r²SCAN's structures (with rVV10 in a layered host), with no spin–orbit coupling. Our own script unfolds their bands onto the host's. It's over the k-points that were run, and counts the dopant's own bands. It's negative where they overlap, and isn't given where the carriers are clearly free or a band is partly filled. "], "members": [{"member": "1.67% of the Ga sites (6.3×10²⁰ cm⁻³)", "note": "It takes the site Ga 4i, beside 6 O.", "r²SCAN": 2.973, "TASK": 4.067, "LAK": 3.257}, {"member": "2.5% of the Ga sites (9.5×10²⁰ cm⁻³)", "note": "It takes the site Ga 4i, beside 6 O.", "HSE06": 4.162, "r²SCAN": 2.979, "TASK": 4.07, "LAK": 3.263}, {"member": "4.17% of the Ga sites (1.6×10²¹ cm⁻³)", "note": "It takes the site Ga 4i, beside 6 O.", "HSE06": 4.172, "r²SCAN": 2.993, "TASK": 4.082, "LAK": 3.277}, {"member": "8.33% of the Ga sites (3.2×10²¹ cm⁻³)", "note": "It takes the site Ga 4i, beside 6 O.", "HSE06": 4.195, "r²SCAN": 3.019, "TASK": 4.105, "LAK": 3.308}], "agreement": {"margin": 0.01, "all methods": {"on_each_member's_sign": {"agree": 4, "disagree": 0}, "on_each_pair's_order": {"agree": 4, "disagree": 0, "too_close_to_tell": 2}}, "TASK against r²SCAN": {"on_each_member's_sign": {"agree": 4, "disagree": 0}, "on_each_pair's_order": {"agree": 5, "disagree": 0, "too_close_to_tell": 1}, "mean_difference": 1.09, "mean_absolute_difference_as_percent_of_the_mean_size": 36.4, "mean_absolute_difference_in_changes_between_members_as_percent_of_their_mean_size": 17.1}, "LAK against r²SCAN": {"on_each_member's_sign": {"agree": 4, "disagree": 0}, "on_each_pair's_order": {"agree": 5, "disagree": 0, "too_close_to_tell": 1}, "mean_difference": 0.285, "mean_absolute_difference_as_percent_of_the_mean_size": 9.5, "mean_absolute_difference_in_changes_between_members_as_percent_of_their_mean_size": 9.9}, "HSE06 against r²SCAN": {"on_each_member's_sign": {"agree": 3, "disagree": 0}, "on_each_pair's_order": {"agree": 2, "disagree": 0, "too_close_to_tell": 1}, "mean_difference": 1.18, "mean_absolute_difference_as_percent_of_the_mean_size": 39.4, "mean_absolute_difference_in_changes_between_members_as_percent_of_their_mean_size": 17.5}}}, {"quantity": "the change in the gap between the host's band edges, at the undoped lattice, in eV", "methods_and_checks": ["Plane-wave PAW calculations in VASP 6.6.1 (our patched build) of ordered supercells with the undoped lattice, on r²SCAN's structures (with rVV10 in a layered host), with no spin–orbit coupling. Our own script unfolds their bands onto the host's. None of these functionals has the carriers' dynamical screening, which narrows a real doped crystal's gap, and only the hybrid has part of their exchange. The gap's narrowing by carriers missed our check: for Si in β-Ga₂O₃ and Zn in GaAs, HSE06 gave only about 12% of that inferred from measurements, and the meta-GGAs about 5%. For 11 isovalent dopants in tetrahedral hosts and In₂O₃, HSE06's change of gap, with the lattice free, always had the measured sign, and a median error of 0.02 eV, or 18% (15 to 34% in the meta-GGAs). It missed our check on the differences between one host's dopants. The array's shape matters. For 147 dopants in two shapes of cell, scaled to one concentration, r²SCAN's change of gap differed by a median of 0.012 eV (28% of it), and for one in ten by over 0.04 eV, or more than its own size. The edges are the host's own, at a point 0.70 Å⁻¹ from Γ and at Γ, and each is the mean of any states that the dopant splits, at one k-point of the cell. Its own states, a split-off one or another valley may lie further into the gap."], "members": [{"member": "1.67% of the Ga sites (6.3×10²⁰ cm⁻³)", "note": "It takes the site Ga 4i, beside 6 O.", "r²SCAN": 0.012, "TASK": 0.009, "LAK": 0.014}, {"member": "2.5% of the Ga sites (9.5×10²⁰ cm⁻³)", "note": "It takes the site Ga 4i, beside 6 O.", "HSE06": 0.015, "r²SCAN": 0.017, "TASK": 0.014, "LAK": 0.02}, {"member": "4.17% of the Ga sites (1.6×10²¹ cm⁻³)", "note": "It takes the site Ga 4i, beside 6 O.", "HSE06": 0.024, "r²SCAN": 0.029, "TASK": 0.026, "LAK": 0.034}, {"member": "8.33% of the Ga sites (3.2×10²¹ cm⁻³)", "note": "It takes the site Ga 4i, beside 6 O.", "HSE06": 0.044, "r²SCAN": 0.055, "TASK": 0.045, "LAK": 0.062}], "agreement": {"margin": 0.01, "all methods": {"on_each_member's_sign": {"agree": 3, "disagree": 0, "too_close_to_tell": 1}, "on_each_pair's_order": {"agree": 4, "disagree": 0, "too_close_to_tell": 2}}, "TASK against r²SCAN": {"on_each_member's_sign": {"agree": 3, "disagree": 0, "too_close_to_tell": 1}, "on_each_pair's_order": {"agree": 5, "disagree": 0, "too_close_to_tell": 1}, "mean_difference": -0.00475, "mean_absolute_difference_as_percent_of_the_mean_size": 16.8, "mean_absolute_difference_in_changes_between_members_as_percent_of_their_mean_size": 14.9}, "LAK against r²SCAN": {"on_each_member's_sign": {"agree": 4, "disagree": 0}, "on_each_pair's_order": {"agree": 5, "disagree": 0, "too_close_to_tell": 1}, "mean_difference": 0.00425, "mean_absolute_difference_as_percent_of_the_mean_size": 15.0, "mean_absolute_difference_in_changes_between_members_as_percent_of_their_mean_size": 12.1}, "HSE06 against r²SCAN": {"on_each_member's_sign": {"agree": 3, "disagree": 0}, "on_each_pair's_order": {"agree": 2, "disagree": 0, "too_close_to_tell": 1}, "mean_difference": -0.006, "mean_absolute_difference_as_percent_of_the_mean_size": 17.8, "mean_absolute_difference_in_changes_between_members_as_percent_of_their_mean_size": 23.7}}}, {"quantity": "the change in the gap once the lattice is free, in eV", "methods_and_checks": ["Plane-wave PAW calculations in VASP 6.6.1 (our patched build) of ordered supercells with the undoped lattice, on r²SCAN's structures (with rVV10 in a layered host), with no spin–orbit coupling. Our own script unfolds their bands onto the host's. None of these functionals has the carriers' dynamical screening, which narrows a real doped crystal's gap, and only the hybrid has part of their exchange. The gap's narrowing by carriers missed our check: for Si in β-Ga₂O₃ and Zn in GaAs, HSE06 gave only about 12% of that inferred from measurements, and the meta-GGAs about 5%. For 11 isovalent dopants in tetrahedral hosts and In₂O₃, HSE06's change of gap, with the lattice free, always had the measured sign, and a median error of 0.02 eV, or 18% (15 to 34% in the meta-GGAs). It missed our check on the differences between one host's dopants. The array's shape matters. For 147 dopants in two shapes of cell, scaled to one concentration, r²SCAN's change of gap differed by a median of 0.012 eV (28% of it), and for one in ten by over 0.04 eV, or more than its own size. The edges are the host's own, at a point 0.70 Å⁻¹ from Γ and at Γ, and each is the mean of any states that the dopant splits, at one k-point of the cell. Its own states, a split-off one or another valley may lie further into the gap. To that is added the undoped host's change of gap, in r²SCAN, under the strain that would free the doped cell."], "members": [{"member": "1.67% of the Ga sites (6.3×10²⁰ cm⁻³)", "note": "It takes the site Ga 4i, beside 6 O.", "r²SCAN": -0.031, "TASK": -0.033, "LAK": -0.028}, {"member": "2.5% of the Ga sites (9.5×10²⁰ cm⁻³)", "note": "It takes the site Ga 4i, beside 6 O.", "HSE06": -0.048, "r²SCAN": -0.046, "TASK": -0.049, "LAK": -0.043}, {"member": "4.17% of the Ga sites (1.6×10²¹ cm⁻³)", "note": "It takes the site Ga 4i, beside 6 O.", "HSE06": -0.082, "r²SCAN": -0.077, "TASK": -0.08, "LAK": -0.072}, {"member": "8.33% of the Ga sites (3.2×10²¹ cm⁻³)", "note": "It takes the site Ga 4i, beside 6 O.", "HSE06": -0.166, "r²SCAN": -0.155, "TASK": -0.165, "LAK": -0.147}], "agreement": {"margin": 0.01, "all methods": {"on_each_member's_sign": {"agree": 4, "disagree": 0}, "on_each_pair's_order": {"agree": 6, "disagree": 0}}, "TASK against r²SCAN": {"on_each_member's_sign": {"agree": 4, "disagree": 0}, "on_each_pair's_order": {"agree": 6, "disagree": 0}, "mean_difference": -0.0045, "mean_absolute_difference_as_percent_of_the_mean_size": 5.8, "mean_absolute_difference_in_changes_between_members_as_percent_of_their_mean_size": 6.0}, "LAK against r²SCAN": {"on_each_member's_sign": {"agree": 4, "disagree": 0}, "on_each_pair's_order": {"agree": 6, "disagree": 0}, "mean_difference": 0.00475, "mean_absolute_difference_as_percent_of_the_mean_size": 6.1, "mean_absolute_difference_in_changes_between_members_as_percent_of_their_mean_size": 4.2}, "HSE06 against r²SCAN": {"on_each_member's_sign": {"agree": 3, "disagree": 0}, "on_each_pair's_order": {"agree": 3, "disagree": 0}, "mean_difference": -0.006, "mean_absolute_difference_as_percent_of_the_mean_size": 6.5, "mean_absolute_difference_in_changes_between_members_as_percent_of_their_mean_size": 8.3}}}, {"quantity": "the lattice's mean linear strain over the dopants' density, in Å³", "methods_and_checks": ["r²SCAN in VASP 6.6.1 (our patched build): the stress of an ordered supercell, relaxed at the undoped lattice, over the host's stiffness. Against measured lattices, for 17 dopants in Si, Ge, diamond, GaAs, GaSb and two oxides, the median error in the strain over the dopants' density was 0.25 Å³, or 9%, with every sign right, which passed our check. In those oxides, Nb's in SrTiO₃ was 1% too large, and Sn's in In₂O₃ 37% too small. It has no layered host."], "members": [{"member": "1.67% of the Ga sites (6.3×10²⁰ cm⁻³)", "note": "It takes the site Ga 4i, beside 6 O.", "r²SCAN": 2.82}, {"member": "2.5% of the Ga sites (9.5×10²⁰ cm⁻³)", "note": "It takes the site Ga 4i, beside 6 O.", "r²SCAN": 2.83}, {"member": "4.17% of the Ga sites (1.6×10²¹ cm⁻³)", "note": "It takes the site Ga 4i, beside 6 O.", "r²SCAN": 2.84}, {"member": "8.33% of the Ga sites (3.2×10²¹ cm⁻³)", "note": "It takes the site Ga 4i, beside 6 O.", "r²SCAN": 2.81}]}]}